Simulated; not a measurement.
{"material": "A free film of polar orthorhombic (Pca2₁) HfO2 with (011) faces, 8 layers of cations thick, at its crystal's own lattice, with 4 × (H2O taken up) on each face of the cell", "series": ["A free film of polar orthorhombic (Pca2₁) HfO2 with (011) faces, 8 layers of cations thick, at its crystal's own lattice, with both faces ended alike. What changes is the ending.", "A free film of HfO2 with faces that come from the fluorite cube's {110}, 8 layers of cations thick, at its crystal's own lattice, with 4 × (H2O taken up) on each face of the cell. What changes is the phase and its face.", "A free film of polar orthorhombic (Pca2₁) HfO2 with (011) faces, 8 layers of cations thick, at its crystal's own lattice, with n × (H2O taken up) on each face of the cell. What changes is the number n.", "A free film of a compound in the phase polar orthorhombic (Pca2₁) with (011) faces, 8 layers of cations thick, at its crystal's own lattice, with 4 × (H2O taken up) on each face of the cell. What changes is the compound.", "A free film of polar orthorhombic (Pca2₁) HfO2 with (011) faces, 8 layers of cations thick, at its crystal's own lattice, with 4 × (H2O taken up) on each face of the cell. What changes is what cancels the polarisation's bound charge."], "method": "Plane-wave PAW DFT in VASP 6.6.1, with static nuclei and a 600 eV cutoff, on a neutral periodic film of Hf16O40H16 with 14 Å of vacuum and a dipole correction. It was cut from the crystal's r²SCAN+rVV10 structure (indexed on a cell of 5.225, 5.015 and 5.038 Å at 90.0°, 90.0° and 90.0°), with a face of 5.225 × 7.108 Å at 90.0°. Energies are on a 2×1 k-mesh that is shifted off Γ. Levels are on a 2×2 one with Γ, which can miss a band's edge, and so are HSE06's energies, as differences from r²SCAN+rVV10's. One-shot HSE06 is HSE06's energy and levels on r²SCAN+rVV10's orbitals, without self-consistency. There is no vibrational energy, substrate or electrode. The learned potential PET-MAD, with an electrostatic term of ours, relaxed 1798 arrangements of a face on 1 cut of the crystal, with the inside held, and then 48 whole films. With its steps, r²SCAN+rVV10 relaxed 6 structures, and this is the lowest that keeps the phase. The others ended +0.00, +0.02, +0.04, +0.06 and +0.10 eV from it. No larger cell was searched, and no other phase unless the film fell into it. Every atom was free, with no symmetry. The other functionals' values are single points on that structure and on its crystal's. By our own marks, a film keeps its phase if at most a twentieth of its middle layers' bonds break, as few are new, and as vectors they lie within 0.35 Å of the crystal's on average. A bond that moves by over 1.2 Å counts as broken.", "known_errors": ["r²SCAN+rVV10's adsorption energies of water, with no vibrations, against 10 heats measured on oxides' powders: 39% off on average (our mark is 25%), and 10 are too large in size; the changes between them are 59% off (mark 50%), and 26 of 33 go the right way. This missed our marks.", "r²SCAN+rVV10's adsorption energies of water and ammonia, with no vibrations, against 6 from thermal desorption off single faces of TiO2 and MgO: 24% off on average (our mark is 25%), and 5 are too large in size; the changes between them are 40% off (mark 50%), and 6 of 6 go the right way. This met our marks.", "r²SCAN+rVV10's surface energies with water, against 7 measured on powders: 62% off on average (our mark is 25%), and 0 are too large in size; the changes between them are 92% off (mark 50%), and 13 of 17 go the right way. This missed our marks.", "The crystals' ionisation energies in HSE06, one-shot or self-consistent, against 9 from photoemission on oxides and GaN: 7% off on average (our mark is 10%), and 3 are too large in size; the changes between them are 71% off (mark 50%), and 24 of 27 go the right way. This missed our marks.", "A search with twice the effort, from another seed, found a lower form, by over 0.02 J/m², in 3 of 34 films with an ending or moved ions that keep their phase. The largest gain was 0.09 J/m², or 8% of their mean surface energy.", "The records give the forms so found, but a film with no such start may have missed as much.", "With hydrogen on the faces, the levels depend on which of several nearly tied arrangements is lowest. In 33 of our first 94 watered films with several forms, those within 0.1 eV of each other differed by over 0.5 eV in the vacuum's step, and by up to 1.9 eV, or 30% of an ionisation energy.", "In PBEsol, Quantum ESPRESSO's energies for each area differ from VASP's by 1.1% on average, in 82 of our bare films.", "On average over the 348 of our bare HfO2 films that had both, one-shot HSE06 differs from self-consistent HSE06 by 0.3% in the energy for each area, +0.05 eV (+0.6%) in the ionisation energy and +0.13 eV (+2.5%) in the gap.", "Another code, our DFT code, with its own PAW files, puts the polar, antipolar and tetragonal crystals' r²SCAN+rVV10 energies over the monoclinic's within 2.1 meV per cation of VASP's, and within 3.5%."], "doubts": ["Some of these results are doubtful; see the notes after them."], "thickness_at_the_crystal's_density_nm": 1.42, "r²SCAN+rVV10_phase": "Of the 81 bonds that its middle has as cut, it has broken 0, and it has made 1 new. As vectors they lie 0.15 Å from the crystal's. The coordination there is 6.5. So it keeps its phase.", "energies": {"about": "The film's energy over that of its crystal and the gases, for the area of its two faces, so it's their mean. The cell takes up 8 H2O, as free molecules at 0 K.", "excess_energy_J_per_m2": {"r²SCAN+rVV10": -0.296, "r²SCAN": -0.319, "PBEsol": -0.417, "LDA": -0.836, "one-shot HSE06": -0.187}, "the_compound's_usual_phase": "monoclinic (P2₁/c)", "the_film's_energy_over_that_phase's_crystal_and_the_gases_meV_per_cation": {"r²SCAN+rVV10": -40.9, "r²SCAN": -30.7, "PBEsol": -60.8, "LDA": -193.8, "one-shot HSE06": 17.8}, "its_own_crystal's_part_of_that_meV_per_cation": {"r²SCAN+rVV10": 44.8, "r²SCAN": 61.7, "PBEsol": 60.0, "LDA": 48.6, "one-shot HSE06": 71.9}, "coverage": "10.77 × (H2O taken up) per nm²", "energy_of_the_change_from_the_bare_film_eV": {"for": "each (H2O taken up)", "r²SCAN+rVV10": -1.421, "r²SCAN": -1.279, "PBEsol": -1.257, "LDA": -1.632, "one-shot HSE06": -1.111, "methods_agree_on_the_sign": "yes"}}, "r²SCAN+rVV10_stress": {"about": "The film's stress beyond its crystal's, as the mean of its two faces. It's positive where a face would shrink, and x is along the cell's first axis.", "excess_stress_N_per_m": {"xx": -1.52, "yy": -2.02, "xy": -0.18}}, "r²SCAN+rVV10_polarisation": {"the_crystal's_bound_charge_by_formal_charges": "0.91 e on each face of the cell (39 μC/cm²), positive on the bottom", "cations'_mean_shift_against_the_anions_along_x_y_and_the_normal_A": {"in_the_crystal": [0.0, 0.204, -0.203], "in_the_film's_middle": [0.001, 0.199, -0.065]}, "about_that_shift": "The film's is the crystal's, plus the mean change in each middle cation's offset from the centre of the 8 anions that are its nearest in the unstrained crystal.", "that_shift_in_the_middle_along_the_crystal's_as_percent_of_it": 65}, "levels_eV": {"the_top's_vacuum_over_the_bottom's": {"r²SCAN+rVV10": 1.32, "r²SCAN": 1.32, "PBEsol": 1.1, "LDA": 1.06}, "about_the_edges": "Against the vacuum beside each face. The film's own edges are its last filled and first empty levels, wherever in the film they lie. The crystal's edges are those of the bulk, placed by the mean potential at the middle layers' cations, so they leave out surface states and confinement.", "the_film's_own_edges": {"r²SCAN+rVV10": {"top": {"ionisation_energy": 5.98, "electron_affinity": 2.78}, "bottom": {"ionisation_energy": 4.66, "electron_affinity": 1.46}, "gap": 3.19}, "one-shot HSE06": {"top": {"ionisation_energy": 6.75, "electron_affinity": 2.27}, "bottom": {"ionisation_energy": 5.43, "electron_affinity": 0.95}, "gap": 4.48}}, "the_crystal's_edges": {"r²SCAN+rVV10": {"top": {"ionisation_energy": 6.89, "electron_affinity": 1.88}, "bottom": {"ionisation_energy": 5.57, "electron_affinity": 0.56}, "gap": 5.01}, "one-shot HSE06": {"top": {"ionisation_energy": 7.65, "electron_affinity": 1.38}, "bottom": {"ionisation_energy": 6.33, "electron_affinity": 0.06}, "gap": 6.27}}, "change_in_the_crystal's_ionisation_energy_from_the_bare_film_as_the_faces'_mean": {"r²SCAN+rVV10": -0.12, "one-shot HSE06": -0.12, "methods_agree_on_the_sign": "yes"}}, "r²SCAN+rVV10_structure": {"about": "Coordinations are Hoppe's effective ones, with their weighted bond lengths. An anion's charge is Bader's, with its hydrogens'. A face's anions are those down to 1.2 Å under its outer layer of cations.", "space_group_within_0.05_A": "P1", "its_cut_leaves_two_like_faces": false, "the_crystal": {"coordination": 6.8, "bond_A": 2.131, "bader_charge_e": 2.66, "anions": ["4 O on 3 cations at 2.10 Å, -1.32 e", "4 O on 4 cations at 2.17 Å, -1.34 e"]}, "layers_of_cations_from_the_top": {"coordination": [6.6, 6.7, 6.6, 6.5, 6.5, 6.5, 6.8, 6.5], "bond_A": [2.117, 2.12, 2.122, 2.116, 2.118, 2.12, 2.129, 2.117], "bader_charge_e": [2.68, 2.66, 2.66, 2.66, 2.66, 2.66, 2.66, 2.66]}, "spacings_between_them_A": [1.785, 1.766, 1.787, 1.802, 1.783, 1.848, 1.618], "their_changes_from_the_crystal's_percent": [0.5, -0.6, 0.6, 1.4, 0.3, 4.0, -9.0], "each_face's_anions_and_any_foreign_ones_inside": {"top": ["2 O on 3 cations at 2.06 Å, -1.27 e", "2 OH on 1 cation at 2.06 Å, -0.67 e", "2 OH on 2 cations at 2.15 Å, -0.69 e", "1 OH2 on 0 cations, -0.01 e", "1 OH2 on 1 cation at 2.25 Å, +0.02 e"], "bottom": ["2 O on 3 cations at 2.08 Å, -1.30 e", "2 OH on 1 cation at 2.11 Å, -0.70 e", "1 OH on 2 cations at 2.17 Å, -0.71 e", "1 OH on 3 cations at 2.24 Å, -0.68 e", "1 OH2 on 0 cations, +0.00 e", "1 OH2 on 1 cation at 2.31 Å, +0.00 e"]}, "cell_A": [[5.225, 0.0, 0.0], [0.0, 7.108, 0.0], [0.0, 0.0, 33.7]], "fractional_positions": {"H": "0.4669 0.9385 0.7917; 0.4989 0.8425 0.7497; 0.2609 0.1427 0.7382; 0.6617 0.1101 0.7333; 0.6940 0.5727 0.7317; 0.0234 0.2406 0.7171; 0.8339 0.9979 0.6856; 0.1865 0.9315 0.6797; 0.6773 0.7124 0.2791; 0.6636 0.2701 0.2610; 0.5011 0.9348 0.2429; 0.8589 0.7939 0.2342; 0.2570 0.8185 0.2310; 0.3634 0.4144 0.2258; 0.9345 0.4679 0.2226; 0.4536 0.2270 0.2083", "O": "0.4468 0.9617 0.7639; 0.5973 0.6773 0.7217; 0.2148 0.2473 0.7208; 0.7299 0.1816 0.7110; 0.3713 0.9554 0.6773; 0.8782 0.8975 0.6660; 0.2744 0.4993 0.6638; 0.7511 0.4499 0.6566; 0.1434 0.2108 0.6257; 0.6331 0.1422 0.6133; 0.2286 0.7527 0.6119; 0.7347 0.7145 0.6055; 0.3539 0.4676 0.5714; 0.8627 0.3962 0.5611; 0.2642 0.0039 0.5585; 0.7673 0.9623 0.5517; 0.1422 0.7194 0.5186; 0.6377 0.6520 0.5074; 0.2275 0.2533 0.5050; 0.7257 0.2148 0.5001; 0.3615 0.9677 0.4668; 0.8661 0.9047 0.4529; 0.2807 0.5045 0.4519; 0.7758 0.4657 0.4476; 0.1372 0.2204 0.4148; 0.6253 0.1476 0.3997; 0.2304 0.7570 0.3992; 0.7302 0.7153 0.3929; 0.3280 0.4766 0.3532; 0.8594 0.3874 0.3522; 0.2595 0.0161 0.3481; 0.7630 0.9730 0.3365; 0.1776 0.7430 0.3043; 0.6712 0.6217 0.3009; 0.2645 0.2449 0.2925; 0.7679 0.2441 0.2850; 0.7927 0.9010 0.2489; 0.0525 0.5337 0.2397; 0.3072 0.9446 0.2392; 0.5188 0.3460 0.2177", "Hf": "0.4651 0.2480 0.6665; 0.5450 0.7029 0.6622; 0.0290 0.4892 0.6158; 0.9673 0.9768 0.6069; 0.4650 0.7438 0.5604; 0.5295 0.2272 0.5575; 0.0292 0.9959 0.5059; 0.9680 0.4766 0.5059; 0.4722 0.2428 0.4536; 0.5362 0.7298 0.4514; 0.0302 0.4979 0.4029; 0.9632 0.9867 0.3963; 0.4670 0.7595 0.3485; 0.5335 0.2344 0.3409; 0.0386 0.4790 0.3010; 0.0429 0.0086 0.2925"}}, "notes_on_the_results": {"doubts": ["By formal charges, the crystal's polarisation and any moved ions leave over 11 μC/cm² on each face. So its energy and stress include those of the field and the changed polarisation throughout it, and aren't its faces' own.", "The bare film that its change counts from is only metastable, 0.36 J/m² over one that has left the phase, in r²SCAN+rVV10.", "Some of its molecules are on no cation, and can turn at little cost, so its levels and the vacuum's step are those of just one of many nearly tied arrangements."]}, "run_times": ["a crystal's r²SCAN+rVV10 relaxation in VASP, with steps from PET-MAD, 6 runs (12 atoms): 264 to 519 s each on 8 vCPUs (AMD EPYC).", "a search of the faces with the learned potential PET-MAD, 5 runs (48 to 72 atoms): 299 to 1,438 s each on 16 vCPUs (AMD EPYC, Intel Xeon).", "a film's r²SCAN+rVV10 relaxation in VASP, with steps from PET-MAD, 13 runs (48 to 72 atoms): 520 to 2,194 s each on 16 vCPUs (AMD EPYC, Intel Xeon).", "relaxations with the learned potential PET-MAD, 2 runs (48 to 72 atoms): 36 to 75 s each on 8 vCPUs (AMD EPYC).", "a film's single points in VASP, in r²SCAN+rVV10, r²SCAN, PBEsol and the LDA, with Bader's charges by critic2, 2 runs (48 to 72 atoms): 600 to 835 s each on 16 vCPUs (Intel Xeon).", "a film's one-shot HSE06 single point in VASP, after one in r²SCAN+rVV10, 2 runs (48 to 72 atoms): 608 to 1,024 s each on 16 vCPUs (Intel Xeon).", "a crystal's single points in VASP, in r²SCAN+rVV10, r²SCAN, PBEsol and the LDA, with Bader's charges by critic2, 2 runs (12 atoms): 138 to 257 s each on 8 vCPUs (AMD EPYC, Intel Xeon).", "a crystal's one-shot HSE06 single point in VASP, after one in r²SCAN+rVV10, 3 runs (12 atoms): 124 to 135 s each on 8 vCPUs (AMD EPYC, Intel Xeon).", "a crystal's r²SCAN+rVV10 relaxation in VASP, with steps from PET-MAD, 3 runs (12 to 24 atoms): 415 to 482 s each on 16 vCPUs (AMD EPYC).", "a crystal's single points in VASP, in r²SCAN+rVV10, r²SCAN, PBEsol and the LDA, with Bader's charges by critic2 (12 atoms): 176 s on 16 vCPUs (AMD EPYC).", "a film's HSE06 single point in VASP, after one in r²SCAN+rVV10 (48 atoms): 4,595 s on 32 vCPUs (AMD EPYC).", "a crystal's HSE06 single point in VASP, after one in r²SCAN+rVV10 (12 atoms): 711 s on 32 vCPUs (AMD EPYC).", "a molecule's r²SCAN+rVV10 relaxation in VASP, and its single points in the other functionals (3 atoms): 457 s on 16 vCPUs (AMD EPYC)."]}